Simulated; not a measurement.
{"formula": "K2LiV5O14·5H2O", "space_group": "P-1", "property": "Bader charges", "method": {"name": "r²SCAN, with Bader's analysis of the density", "program": "our DFT code", "known_error": "In our tests on over 100 crystals, our DFT code's and VASP's mean charges of an element differed by 0.01 e in the median, and by about 0.3 e at most, in perchlorates, where our DFT code's match a calculation with all the electrons."}, "notes": ["Sites are numbered by element in the order of the structure's list, and are given only where an element's atoms differ by 0.05 e or more.", "A Bader charge is not an oxidation state: in a salt it's usually smaller, and in an alloy it also counts how the atoms share the space.", "Our own script averages the atoms' charges, and gives any maximum of the density on a bond between two like atoms of a non-metal or metalloid to those atoms.", "The remaining notes are on the crystal's structure and ground state.", "In a chromate or an alkali metal's vanadate, the gap in r²SCAN can be too wide, as four were by 15 to 23% in our tests."], "values": {"mean_charges_e": {"K": 0.9, "Li": 0.92, "V": 2.3, "O": -1.07, "H": 0.61}, "charges_of_unlike_sites_e": {"O1": -0.83, "O2": -1.25, "O3": -1.25, "O4": -1.23, "O5": -0.96, "O6": -1.04, "O7": -1.24, "O8": -1.06, "O9": -1.01, "O10": -1.03, "O11": -1.25, "O12": -1.14, "O13": -0.85, "O14": -0.78, "O15": -1.12, "O16": -1.32, "O17": -1.04, "O18": -1.04, "O19": -0.9}, "mean_basin_volumes_Å3": {"K": 20.4, "Li": 3.2, "V": 6.4, "O": 15.5, "H": 2.0}}, "structure": {"cell": {"a": 8.427, "b": 10.04, "c": 10.807, "alpha": 69.11, "beta": 87.24, "gamma": 67.45}, "sites": [["K", "2i", 0.1762, 0.2135, 0.4823], ["K", "2i", 0.2545, 0.8185, 0.9253], ["Li", "2i", 0.0603, 0.3399, 0.1283], ["V", "2i", 0.1681, 0.7922, 0.2733], ["V", "2i", 0.31, 0.4971, 0.5187], ["V", "2i", 0.3767, 0.7929, 0.5014], ["V", "2i", 0.4682, 0.1989, 0.7704], ["V", "2i", 0.4717, 0.5054, 0.2494], ["O", "2i", 0.0248, 0.1072, 0.7971], ["O", "2i", 0.0235, 0.4809, 0.2437], ["O", "2i", 0.0461, 0.7973, 0.7265], ["O", "2i", 0.0794, 0.1958, 0.0269], ["O", "2i", 0.1227, 0.6261, 0.4268], ["O", "2i", 0.1715, 0.8738, 0.4029], ["O", "2i", 0.1831, 0.485, 0.9879], ["O", "2i", 0.2478, 0.6371, 0.1999], ["O", "2i", 0.2639, 0.3616, 0.6477], ["O", "2i", 0.299, 0.8882, 0.1721], ["O", "2i", 0.3107, 0.1977, 0.2435], ["O", "2i", 0.3185, 0.6183, 0.6219], ["O", "2i", 0.3431, 0.8949, 0.5927], ["O", "2i", 0.3863, 0.0902, 0.8713], ["O", "2i", 0.3942, 0.376, 0.4138], ["O", "2i", 0.4316, 0.6244, 0.3942], ["O", "2i", 0.4419, 0.3544, 0.8393], ["O", "2i", 0.4842, 0.8783, 0.3657], ["O", "2i", 0.5006, 0.6016, 0.8387], ["H", "2i", 0.0033, 0.0929, 0.3273], ["H", "2i", 0.0786, 0.4596, 0.7239], ["H", "2i", 0.1036, 0.2147, 0.9355], ["H", "2i", 0.1005, 0.5351, 0.2336], ["H", "2i", 0.1405, 0.7461, 0.6824], ["H", "2i", 0.1686, 0.094, 0.0753], ["H", "2i", 0.2634, 0.4868, 0.0478], ["H", "2i", 0.2593, 0.4309, 0.9351], ["H", "2i", 0.3795, 0.0865, 0.2799], ["H", "2i", 0.3932, 0.2456, 0.2328]], "relaxed_in": "r²SCAN", "starting_structure": "a calculated one from the Materials Project"}, "ground_state": {"method": "r²SCAN", "program": "our DFT code", "energy_above_hull_meV_per_atom": 6, "magnetic_order": "none"}, "run_times": {"this_property": ["Our DFT code, r²SCAN single point with Bader charges (74 atoms, 60 k-points): 89 s on 16 vCPUs (AMD EPYC)."]}}